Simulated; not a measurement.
{"formula": "HgIn2Se4", "space_group": "I-4", "property": "an insulator's gap by self-consistent GW, the same whatever the starting functional", "method": {"name": "QSGW, starting from the crystal as relaxed in r²SCAN+rVV10", "program": "VASP 6.6.1; our DFT code", "as_run": ["QSGW, by VASP on top of our DFT code's G₀W₀, on the structure that r²SCAN+rVV10 relaxed in our DFT code, without spin–orbit coupling or phonons. Starting from HSE06, the levels and orbitals are iterated in both G and the screening."], "by_quantity": ["band gap, least direct gap: QSGW"], "in_general": "Quasiparticle self-consistent GW iterates the levels and orbitals until they reproduce themselves, so it doesn't depend on the starting functional. Its screening lacks the attraction between electrons and holes and is too weak, so its gaps were 0.55 eV wider than measured ones on average over 154 crystals (Großmann and colleagues, 2025). Spin–orbit coupling and phonons, which both narrow gaps, are left out. Our DFT code calculates the first step and VASP the further cycles. Our own scripts extrapolate the first step in plane waves and k-points, add the cycles' change, corrected for their coarse mesh, and interpolate onto denser bands."}, "notes": ["QSGW, by VASP on top of our DFT code's G₀W₀, on the structure that r²SCAN+rVV10 relaxed in our DFT code, without spin–orbit coupling or phonons. Starting from HSE06, the levels and orbitals are iterated in both G and the screening."], "values": {"band_gap_by_QSGW_in_eV": 1.97, "least_direct_gap_by_QSGW_in_eV": 1.97}, "structure": {"cell": {"a": 5.877, "c": 11.575}, "sites": [["Hg", "2a", 0, 0, 0], ["In", "2b", 0, 0, 0.5], ["In", "2c", 0, 0.5, 0.25], ["Se", "8g", 0.2217, 0.2674, 0.639]], "relaxed_in": "r²SCAN+rVV10", "starting_structure": "a measured one from the Crystallography Open Database"}, "notes_on_the_results": {"notes": ["Band gap by QSGW: 1.97 eV, direct, at Γ.", "Between the two edge states HSE06 gives a gap of 1.45 eV, one step of GW from it gives 1.83 and QSGW gives 1.97.", "Spin–orbit coupling narrows r²SCAN's gap by 0.12 eV, which isn't included."], "on_the_method": {"caveats": ["The numerical error is about ±0.09 eV, its largest part from the first step's extrapolations."], "uncertainty_of_the_calculation": {"band gap": "0.09 eV"}}}, "run_times": {"this_calculation": ["Our DFT code, G₀W₀@HSE06 quasiparticle energies with their ground state, 2 runs (7 atoms, 509 bands, 100 eV screening cutoff): 40 s (32 k-points) and 70 s (4×4×4 k-mesh) on 16 vCPUs.", "Our DFT code, G₀W₀@r²SCAN quasiparticle energies with their ground state, 3 runs (7 atoms, 4 k-points): from 26 s (509 bands, 100 eV screening cutoff) to 66 s (1,025 bands, 165 eV screening cutoff) on 4 vCPUs (Intel Xeon), summing to 2.2 min.", "Our DFT code, G₀W₀@r²SCAN quasiparticle energies with their ground state (7 atoms, 4 k-points, 1,966 bands, 260 eV screening cutoff): 16 s on 16 vCPUs (AMD EPYC).", "Our DFT code, r²SCAN+rVV10 single point with band energies (7 atoms, 128 k-points, bands at 11 k-points): 31 s on 4 vCPUs (Intel Xeon).", "Our DFT code, r²SCAN single point, 2 runs (7 atoms): 7 s (4×4×4 k-mesh) and 12 s (200 k-points) on 4 vCPUs (Intel Xeon).", "Our DFT code, r²SCAN single point with band energies, 2 runs (7 atoms, 4×4×4 k-mesh): 7 s (bands at 3 k-points) and 15 s (bands at 62 k-points) on 4 vCPUs (Intel Xeon).", "Our DFT code, r²SCAN+SOC single point with band energies (7 atoms, 4×4×4 k-mesh, with a search for the band edges over many further k-points): 8 s on 16 vCPUs (AMD EPYC)."]}}